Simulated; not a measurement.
{"formula": "PbGe4O9", "space_group": "P321", "property": "effective masses", "method": {"name": "r²SCAN without spin–orbit coupling or phonons, as the bare bands' conductivity masses, averaged over each edge's carriers at 300 K", "program": "The DFT code and BoltzTraP2 26.3.1"}, "notes": ["A carrier's mass is the harmonic mean over directions.", "The distance to the next band is the least at one k-point, among the states within 0.1 eV of the edge.", "Spin–orbit coupling on its heavy atoms can change the masses markedly.", "Coordinates of k are in the reciprocal axes of the conventional cell.", "The remaining notes are on the crystal's structure and ground state.", "The gap in r²SCAN is typically 20 to 30% too narrow, by our tests.", "With spin–orbit coupling a gap in r²SCAN is usually too narrow, so it needn't be nearer the real one than the gap without."], "caution": "Some of these results are doubtful; see the notes after them.", "values": {"electron_mass_mₑ": 0.84, "electron_masses_by_direction_mₑ": {"in the ab plane": 0.82, "along c": 0.88}, "electron_density_of_states_mass_mₑ": 0.81, "effective_density_of_conduction_states_at_300_K_per_cm3": 1.8e+19, "conduction_bottom_at": "A", "distance_to_the_next_conduction_band_eV": 0.49, "hole_mass_mₑ": 8.0, "hole_masses_by_direction_mₑ": {"in the ab plane": 12, "along c": 4.9}, "hole_density_of_states_mass_mₑ": 11, "effective_density_of_valence_states_at_300_K_per_cm3": 8.8e+20, "valence_top_at": "near k = (0, 0, 0.38)", "distance_to_the_next_valence_band_eV": 0.0}, "structure": {"cell": {"a": 11.427, "c": 4.765}, "sites": [["Pb", "3e", 0.3263, 0, 0], ["Ge", "1a", 0, 0, 0], ["Ge", "2d", "1/3", "2/3", 0.1113], ["Ge", "3f", 0.8196, 0, 0.5], ["Ge", "6g", 0.1493, 0.6587, 0.6021], ["O", "3f", 0.5124, 0, 0.5], ["O", "6g", 0.0608, 0.1537, 0.2374], ["O", "6g", 0.1084, 0.7837, 0.7065], ["O", "6g", 0.1803, 0.5793, 0.882], ["O", "6g", 0.2501, 0.5115, 0.333]], "relaxed_in": "r²SCAN", "starting_structure": "a measured one from the Crystallography Open Database"}, "ground_state": {"method": "r²SCAN", "program": "dft", "energy_above_hull_meV_per_atom": 23, "magnetic_order": "none"}, "notes_on_the_results": {"notes": ["The remaining notes are on the crystal's structure and ground state.", "The ground state's band edges weren't searched for again with spin–orbit coupling, so its gap with that may be too wide."], "on_the_method": {"known_error": "We have no test on bands as narrow as its holes', whose masses depend strongly on the functional, and whose real carriers often hop as small polarons."}}, "run_times": {"this_property": ["r²SCAN single point with band energies, 5 runs (42 atoms, 20 k-points): from 17 s (bands at 24 k-points) to 3.2 min (bands at 320 k-points) on 16 vCPUs (AMD EPYC), summing to 8.8 min.", "BoltzTraP2, band interpolation and Boltzmann transport (42 atoms, 16 bands, 270 irreducible k-points): 5 s on 4 vCPUs (Intel Xeon).", "Together these used 2.4 vCPU-hours."]}}